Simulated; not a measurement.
{"formula": "CuBS2", "space_group": "I-42d", "property": "dielectric response", "method": {"name": "r²SCAN perturbation theory, at 0 K", "program": "dft", "known_error": "In our tests against measurements, in r²SCAN, electronic permittivities over 5, in transition metals' compounds, were typically 16% too high (12 crystals), and static ones under 20 in those compounds were 13% off (10, mostly measured at room temperature)."}, "notes": ["Our six compounds of Cu had electronic permittivities 15 to 38% too high.", "The indices and the reflectance, at normal incidence, hold well below the gap and above the vibrations, and the polarisability is by Clausius and Mossotti's relation. A single permittivity is a mean over directions, and the single index and the reflectance follow from the mean electronic permittivity. The principal indices are listed lowest first, and the birefringence is their spread.", "Tensors have x along a and y in the plane of a and b, and a Born tensor is that of the atom at its site's listed position, with a row for each direction of the field.", "The listed frequencies are harmonic, at Γ and transverse, with each degenerate set given once. Stability away from Γ wasn't calculated.", "The static permittivity is for a cell that keeps its shape, so it leaves out any part from a piezoelectric strain.", "The remaining notes are on the crystal's structure and ground state.", "r²SCAN puts Cu's and Ag's filled d levels too high, so such a compound's gap is typically 0.6 to 1.1 eV too narrow, and can close."], "structure": {"cell": {"a": 4.988, "c": 9.041}, "sites": [["Cu", "4a", 0, 0, 0], ["B", "4b", 0, 0, 0.5], ["S", "8d", 0.303, 0.25, 0.125]], "relaxed_in": "r²SCAN", "starting_structure": "a calculated one from the Materials Project"}, "values": {"static_permittivity": 9.07, "electronic_permittivity": 7.79, "ionic_permittivity": 1.28, "refractive_index": 2.79, "principal_refractive_indices": [2.758, 2.806, 2.806], "birefringence": 0.048, "reflectance_below_the_gap": 0.223, "electronic_polarisability_Å3_per_formula_unit": 9.31, "static_permittivity_tensor": [[9.01, 0, 0], [0, 9.01, 0], [0, 0, 9.18]], "electronic_permittivity_tensor": [[7.88, 0, 0], [0, 7.88, 0], [0, 0, 7.61]], "born_charges_e": [{"site": "Cu", "mean": 0.5, "tensor": [[0.56, -0.16, 0], [0.16, 0.56, 0], [0, 0, 0.39]]}, {"site": "B", "mean": 1.91, "tensor": [[1.83, -0.02, 0], [0.02, 1.83, 0], [0, 0, 2.08]]}, {"site": "S", "mean": -1.21, "tensor": [[-0.95, 0, 0], [0, -1.44, 0.62], [0, 0.6, -1.24]]}], "infrared_active_frequencies_cm-1": [104, 173, 204, 312, 351, 362, 555, 574, 654], "permittivity_that_each_adds": [0.02, 0.0, 0.13, 0.02, 0.01, 0.05, 0.47, 0.13, 0.45], "other_optical_frequencies_cm-1": [128, 357, 374, 393, 430, 626], "highest_polar_longitudinal_frequency_cm-1": 683}, "ground_state": {"method": "r²SCAN", "program": "dft", "energy_above_hull_meV_per_atom": 0, "magnetic_order": "none"}, "notes_on_the_results": {"notes": ["Of the 1.28 that the ions add to the mean permittivity, 0.47 comes from the vibration at 555 cm⁻¹ (kinetic energy 71% B and 29% S), 0.45 from that at 654 cm⁻¹ (85% B and 15% S) and 0.13 from that at 204 cm⁻¹ (53% Cu and 39% S). The polar vibrations' mean frequency, weighted by what each adds and taken over inverse squares, is 433 cm⁻¹. That leaves out those under 204 cm⁻¹, which together add only 0.02.", "The lowest optical vibration's kinetic energy is 83% Cu and 17% S, and the highest one's 85% B and 15% S."]}, "run_times": {"this_property": ["r²SCAN DFPT Γ-point phonons, permittivity and Born charges with their ground state (8 atoms, 128 k-points, 128-point k-mesh for the field's response in a reduced basis): 2.1 min on 16 vCPUs (AMD EPYC)."]}}